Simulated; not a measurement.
{"formula": "K6H2ClF3", "space_group": "C2/m", "property": "spin–orbit splittings at the band edges", "method": {"name": "r²SCAN with spin–orbit coupling", "program": "dft", "known_error": "In our tests on 11 semiconductors with no atom heavier than tellurium, r²SCAN's split-off energies were typically 5% under the measured ones (in Carrier and Wei, arXiv:cond-mat/0403409), while its gaps are usually too narrow, and its spin splittings have had only one test against measurement (Sakano et al., arXiv:1205.3005)."}, "notes": ["The bands, and so the gap, were made self-consistent with spin–orbit coupling, with no atom moved.", "The crystal has an inversion, which with time reversal keeps every level twofold, so no band's spins are split.", "Coordinates of k are in the reciprocal axes of the conventional cell.", "The remaining notes are on the crystal's structure and ground state.", "The gap in r²SCAN is typically 20 to 30% too narrow, by our tests."], "values": {"r²SCAN_gap_without_the_coupling_eV": 4.17, "r²SCAN_gap_with_the_coupling_eV": 4.17, "valence_top_at": "near k = (0.58, 0.42, 0.25)", "conduction_bottom_at": "zone-boundary point k = (1, 0, −0.5)", "valence_spin_splitting_meV": 0, "valence_spin_splitting_coefficient_α_eV_Å": 0, "conduction_spin_splitting_meV": 0, "conduction_spin_splitting_coefficient_α_eV_Å": 0}, "structure": {"cell": {"a": 17.314, "b": 3.959, "c": 7.952, "beta": 103.48}, "sites": [["K", "4i", 0.1646, 0, 0.5896], ["K", "4i", 0.1768, 0, 0.0806], ["K", "4i", 0.4955, 0, 0.2786], ["H", "4i", 0.3316, 0, 0.6622], ["Cl", "2a", 0, 0, 0], ["F", "2c", 0, 0, 0.5], ["F", "4i", 0.3331, 0, 0.1712]], "relaxed_in": "r²SCAN", "starting_structure": "a calculated one from the Alexandria database"}, "ground_state": {"method": "r²SCAN", "program": "dft", "energy_above_hull_meV_per_atom": 29, "magnetic_order": "none"}, "notes_on_the_results": {"notes": ["Without the coupling, neither edge is a threefold level that lies clear of the other bands, so no split-off energy is given."]}, "run_times": {"this_property": ["r²SCAN+SOC single point with band energies (12 atoms, 36 k-points, with a search for the band edges over many further k-points): 10 s on 16 vCPUs (Intel Xeon)."]}}